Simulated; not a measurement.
{"formula": "GdNiP", "space_group": "P6_3/mmc", "property": "relaxed structure and formation energy", "method": {"name": "r²SCAN", "program": "dft", "known_error": "On compounds other than oxides and halides in our tests, it missed measured formation enthalpies by 0.06 eV per atom and volumes by 1.6% on average. Its competing phases and elements may have used any of our builds. Put on one zero, their energies agreed within 0.13 meV per atom in nine of ten, but about one magnetic run in fifty ended in another state."}, "notes": ["A learned potential took the relaxation's first steps, and DFT finished it. No distortion of lower symmetry was looked for, except any that an order of spins or orbitals brings, so the crystal may be unstable against one.", "The hull is built from a list of measured and predicted phases of these elements, in the same method. Most of those were relaxed by a learned potential and then loosely by DFT, which in a few left the potential's cell as it was.", "In our tests the cohesive energies of 22 transition metals missed by 0.4 eV per atom on average, and a compound carries its elements' errors in proportion.", "The states at the Fermi level are averaged over about 0.1 eV.", "A label such as Gd1 counts that element's sites, in the structure's order.", "r²SCAN can choose the wrong magnetic order in a metal."], "caution": "Some of these results are doubtful; see the notes after them.", "values": {"formation_energy_eV_per_atom": -1.291, "energy_above_hull_meV_per_atom": 0, "cohesive_energy_eV_per_atom": 5.31, "band_gap_eV": 0.0, "states_at_fermi_level_per_eV_per_atom": 0.37, "unenhanced_sommerfeld_coefficient_mJ_per_K2_per_mol_of_atoms": 0.86, "density_g_per_cm3": 7.92, "volume_Å3_per_atom": 17.25, "magnetic_order": "ferromagnetic", "kind_of_order_is_decided_in_this_method": true, "net_moment_μB_per_formula_unit": 7.29, "dimensions_of_bonding": 3, "is_polar": false, "nearest_neighbours_Å": {"Ni–P": 2.24, "Gd–Ni": 2.98, "Gd–P": 2.98}, "neighbours": {"Gd1": "6 P at 2.98 Å and 6 Ni at 3.00 Å [GdP₆ octahedron, angles 81 to 99°]", "Gd2": "6 Ni at 2.98 Å and 6 P at 3.00 Å [GdP₆ trigonal prism]", "Ni": "3 P at 2.24 Å and 6 Gd (3 at 2.98 and 3 at 3.00 Å) [NiP₃ trigonal plane]", "P": "3 Ni at 2.24 Å and 6 Gd (3 at 2.98 and 3 at 3.00 Å)"}, "shortest_distances_of_other_pairs_Å": {"Gd–Gd": 3.89, "Ni–Ni": 3.89}, "lowest_mixture_of_other_formulas": [{"formula": "Gd2NiP2", "space_group": "P6_3/mmc", "share_of_atoms": 0.722, "formation_energy_eV_per_atom": -1.471, "structure_is_from": "Alexandria"}, {"formula": "Gd2Ni7P4", "space_group": "Pmn2_1", "share_of_atoms": 0.144, "formation_energy_eV_per_atom": -0.91, "structure_is_by_analogy": true}, {"formula": "GdNi5", "space_group": "P6/mmm", "share_of_atoms": 0.133, "formation_energy_eV_per_atom": -0.274, "structure_is_from": "the Materials Project"}], "energy_above_that_mixture_meV_per_atom": -61}, "structure": {"cell": {"a": 3.887, "c": 15.821}, "sites": [["Gd", "2a", 0, 0, 0], ["Gd", "2b", 0, 0, 0.25], ["Ni", "4f", "1/3", "2/3", 0.1259], ["P", "4f", "1/3", "2/3", 0.624]], "relaxed_in": "r²SCAN", "before_relaxation": {"source": "a calculated one from the Open Quantum Materials Database", "space_group": "P6_3/mmc", "cell": {"a": 3.923, "c": 15.535}, "sites": [["Gd", "2a", 0, 0, 0], ["Gd", "2b", 0, 0, 0.25], ["Ni", "4f", "1/3", "2/3", 0.127], ["P", "4f", "1/3", "2/3", 0.6235]]}}, "notes_on_the_results": {"notes": ["Through its 6 P, each Gd shares faces with 2 Gd, edges with 6 Gd and 6 Ni, and corners with 12 Gd (Gd–P–Gd 136°) and 6 Ni. Through its 3 P, Ni shares edges with 6 Gd, and corners with 6 Gd and 6 Ni (Ni–P–Ni 120°).", "The formation energy is relative to ferromagnetic hcp Gd, ferromagnetic fcc Ni and black P (measured enthalpies usually start from red P or else from white P, which lies higher).", "Another structure of this formula, one built by analogy with a form of GdNiAs, in space group P-6m2, lies 2 meV per atom above the crystal, which counts as a tie, and has nearly the same volume.", "The relaxed crystal is itself among the listed phases, one built by analogy with a form of TbNiP."]}, "run_times": {"relaxation_and_ground_state": ["r²SCAN single point, 8 runs (spin-polarised): from 9 s (12 atoms, 72 k-points) to 3.2 min (12 atoms, 676 k-points) on 4 vCPUs, summing to 7.3 min.", "r²SCAN single point, 3 runs (spin-polarised, light settings): from 7 s (12 atoms, 432 k-points) to 42 s (24 atoms, 150 k-points) on 16 vCPUs (AMD EPYC), summing to 86 s.", "r²SCAN single point (24 atoms, 252 k-points, spin-polarised): 4 s on one H100 GPU.", "r²SCAN relaxation (12 atoms, 300 k-points, spin-polarised, 6 steps): 38 s on 4 vCPUs (Intel Xeon 6975P-C).", "r²SCAN relaxation (24 atoms, 100 k-points, spin-polarised, 5 steps): 38 s on 16 vCPUs (Intel Xeon).", "r²SCAN relaxation (12 atoms, 300 k-points, spin-polarised, 5 steps): 5 s on one H100 GPU.", "r²SCAN single point with band energies (12 atoms, 676 k-points, bands at 123 k-points, spin-polarised): 21 s on 16 vCPUs (AMD EPYC).", "Together these used 71 vCPU-minutes and 8 s of an H100."]}}